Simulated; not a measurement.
{"capacitor": "A film of polar (Pca2₁) Hf₀.₅Zr₀.₅O₂ (001), 8 cation planes thick, at the polar bulk's lattice, between Ta-ended TaN(111) electrodes, with 1/2 O added for each outermost cation at the top face", "model": "It's a periodic stack at 0 K, which starts as one domain with abrupt, coherent interfaces, though the search may move their outermost anions. One slab of the electrode joins the film's top to the next image's bottom, which shorts the capacitor. The cell's area is 79.2 Å², each plane has 6 of the film's cations, and the electrodes are strained onto it. The alloy is one ordered arrangement, with the same composition in every layer, so its gap can differ from a random alloy's. Unless a change is named, the film starts stoichiometric, with each face ending in half of a plane of O, one for each outermost cation. Polarisation is counted from the cubic fluorite's, with every O kept between its two planes of cations.", "method": "Plane-wave PAW DFT in VASP 6.6.1 at 520 eV, with 2 irreducible k-points, Gaussian smearing of 0.15 eV and no spin. For each face the learned potential PET-MAD proposed structures, from a basin-hopping search of the registry and the outermost atoms' places, at one orientation of the electrode. Where it found several low ones, they were ranked by three DFT steps each, in a film of 6 cation planes whose middle was held as in the bulk. The whole stack's atoms and its third cell vector were then relaxed in r²SCAN+rVV10, with PET-MAD proposing the steps. Every other method is a single point on that structure. A barrier is the distance from the Fermi level to the film's band edge, extrapolated to its outermost cations along the straight line of the electrostatic potential at its middle's atoms, whose slope is the field. In a polar (001) fluorite that line is fitted with a tail from each face, which falls to 31% a plane, so its field is the one that the middle would have without the faces' distortions. r²SCAN+rVV10's edges are those of a crystal that repeats the film's middle, on a Γ-centred mesh and without spin–orbit coupling. Each other method's edges are those, moved by its difference from r²SCAN+rVV10 in the bulk. r²SCAN+rVV10, PBEsol, LDA and RPBE, whose gaps are too small, are each self-consistent in the whole stack, as is TASK, whose gap is wider. The values with HSE06's edges keep r²SCAN+rVV10's potential and Fermi level in the stack. The polarisation is the Berry phase of the crystal that repeats the middle, and the displacement field adds the electrons' response to the film's field, by PBEsol's optical permittivity. A layer's offset is null where it lacks a fifth or more of the bulk's anions. A contact is a pair within 1.2 times the sum of its covalent radii, and isn't a bond where anions lie between two metals.", "known_errors": "These ideal interfaces miss our marks against measured ones, which are rough, oxidised and full of defects. Our 52 barriers with HSE06's edges are a mean of 0.6 eV (28%) off, counting three that we couldn't calculate as wholly wrong, and their changes between electrodes 0.47 eV (94%), with 71% of signs right. In GaN the Fermi level always came out too near the valence band, by up to 1.2 eV. In our own tests, HSE06 in the whole stack differed from its edges alone by a mean of 0.15 eV, and by up to 0.7 (25%). An electrode twice as thick moved two stacks' barriers by up to 0.07 eV (3%), and Quantum ESPRESSO matched VASP's PBEsol barriers to a mean of 0.01 eV (under 1%). The barriers' changes on switching also miss our mark. Eight are a mean of 0.7 eV (130%) from measured ones, which is worse than guessing no change. SrRuO₃'s screening length on BaTiO₃ is 2.1 and 3.4 times two measured ones. An electrode twice as thick moved two stacks' changes by 0.05 eV (14 and 10%). The four built-in voltages that we checked against measurements were a mean of 1.3 V (about 190%) off, and two had the wrong sign. These energies have no measured values to be checked against. Faces of nearly the same energy can have very different barriers, and the search can miss a lower one. Between HfO₂, Hf₀.₅Zr₀.₅O₂ and ZrO₂ on one electrode, beyond the usual shift between those films, 30% of the barriers differed by over 0.25 eV (14% of their mean), and the worst by 2.5 eV, which can reverse the change on switching. So such a difference may come from the face that was found, and not from the film or electrode.", "numerical_checks": {"polarised_upwards": "The relaxation took 13 DFT points, and left a largest force of 0.022 eV/Å. With the faces' tails fitted, r²SCAN+rVV10's voltage across the film, as the top's barrier less the bottom's, is 0.08 V, where a plain line gives 0.05. A single point with spin ended with moments of up to 0.19 µB, on Ta, and an energy 0.032 eV a cell lower. A finer k-mesh moves PBEsol's barriers by up to 0.012 eV (0.3% of its gap), and the voltage across the film from 0.105 to 0.117 V (by 11%). Spin moves r²SCAN+rVV10's barriers by up to 0.014 eV (0.3% of its gap), and the voltage across the film from 0.076 to 0.060 V (by 22%).", "polarised_downwards": "The relaxation took 9 DFT points, and left a largest force of 0.014 eV/Å. With the faces' tails fitted, r²SCAN+rVV10's voltage across the film, as the top's barrier less the bottom's, is -1.09 V, where a plain line gives -0.90. A single point with spin ended with no moment over 0.05 µB. A finer k-mesh moves PBEsol's barriers by up to 0.005 eV (0.1% of its gap), and the voltage across the film from -0.980 to -0.988 V (by 1%)."}, "doubts": ["Some of these results are doubtful; see the notes after them."], "the_film's_bulk": {"lattice": "stress-free", "atoms_in_its_cell": 12, "that_cell's_r²SCAN+rVV10_edges_A": [5.245, 5.035, 5.057], "angles_deg": [90.0, 90.0, 90.0], "gaps_eV": {"r²SCAN+rVV10": 4.59, "PBEsol": 4.03, "LDA": 3.97, "RPBE": 4.14, "TASK": 5.33, "HSE06": 5.75}, "the_polar_phase's_r²SCAN+rVV10_polarisation_across_the_film_uC_per_cm2": 54.7, "its_PBEsol_optical_permittivity": 5.22}, "the_electrodes": {"crystal": "rock-salt TaN", "face": "Ta-ended TaN(111)", "r²SCAN+rVV10_bulk_a_b_c_A": [4.387, 4.387, 4.387], "principal_strains_to_fit_the_film_percent": [-2.4, -2.6], "atomic_planes": 7, "atoms_in_its_first_plane": {"Ta": 10}}, "on_switching": {"about": "Each polarity has its own lowest interfaces, so these include any change in their bonding or registry, which a real electrode may not follow. The effective screening length is ε₀ times the barrier's change over the displacement field's, and is negative where that bonding outweighs the imperfect screening.", "the_bottom_electrode": {"electron_barrier_with_the_polarisation_pointing_away_less_towards_it_eV": {"r²SCAN+rVV10": -0.78, "PBEsol": -0.7, "LDA": -0.7, "RPBE": -0.72, "TASK": -0.87, "the_methods_agree_in_sign": "yes", "PBEsol_on_a_finer_k-mesh": -0.72, "r²SCAN+rVV10_with_spin": -0.76}, "r²SCAN+rVV10_effective_screening_length_A": -0.056}, "the_top_electrode": {"electron_barrier_with_the_polarisation_pointing_away_less_towards_it_eV": {"r²SCAN+rVV10": -0.39, "PBEsol": -0.39, "LDA": -0.38, "RPBE": -0.4, "TASK": -0.41, "the_methods_agree_in_sign": "yes", "PBEsol_on_a_finer_k-mesh": -0.39, "r²SCAN+rVV10_with_spin": -0.39}, "r²SCAN+rVV10_effective_screening_length_A": -0.028}, "built-in_voltage_as_the_top's_electron_barrier_less_the_bottom's_interpolated_to_no_displacement_field_V": {"r²SCAN+rVV10": -0.45, "PBEsol": -0.39, "LDA": -0.39, "RPBE": -0.41, "TASK": -0.49, "the_methods_agree_in_sign": "yes"}, "mean_of_the_two_electron_barriers_upwards_less_downwards_eV": {"r²SCAN+rVV10": -0.19, "PBEsol": -0.15, "LDA": -0.16, "RPBE": -0.16, "TASK": -0.23, "the_methods_agree_in_sign": "yes"}, "energy_polarised_upwards_less_downwards_J_per_m2": {"r²SCAN+rVV10": 0.35, "PBEsol": 0.36, "LDA": 0.36, "RPBE": 0.3, "the_methods_agree_in_sign": "yes", "PBEsol_on_a_finer_k-mesh": 0.37, "r²SCAN+rVV10_with_spin": 0.34}, "r²SCAN+rVV10_voltage_on_the_top_electrode_that_would_make_both_equally_stable_to_first_order_V": -0.28}, "what_the_change_does": {"about": "These are against the same capacitor with no change. The changed face was searched afresh, so they include any change in its reconstruction or registry, which can outweigh a small change's own effect. The O comes from O₂ at 0 K, with no zero-point energy or correction of the molecule's binding.", "without_the_change": "It stays polar, with 112% of the bulk's polarisation across its middle.", "polarised_upwards": {"outcome": "It stays polar, with 101% of the bulk's polarisation across its middle.", "shift_of_the_top's_electron_barrier_eV": {"r²SCAN+rVV10": -0.76, "PBEsol": -0.64, "LDA": -0.66, "RPBE": -0.68, "TASK": -0.84, "the_methods_agree_in_sign": "yes"}, "energy_of_the_change_eV_for_each_atom_added": {"r²SCAN+rVV10": -4.9, "PBEsol": -4.49, "LDA": -4.97, "RPBE": -4.03, "the_methods_agree_in_sign": "yes", "PBEsol_on_a_finer_k-mesh": -4.48, "r²SCAN+rVV10_with_spin": -4.91}}, "polarised_downwards": {"outcome": "It stays polar, with 117% of the bulk's polarisation across its middle.", "shift_of_the_top's_electron_barrier_eV": {"r²SCAN+rVV10": -0.31, "PBEsol": -0.27, "LDA": -0.27, "RPBE": -0.29, "TASK": -0.32, "the_methods_agree_in_sign": "yes"}, "energy_of_the_change_eV_for_each_atom_added": {"r²SCAN+rVV10": -5.47, "PBEsol": -5.08, "LDA": -5.57, "RPBE": -4.53, "the_methods_agree_in_sign": "yes", "PBEsol_on_a_finer_k-mesh": -5.09, "r²SCAN+rVV10_with_spin": -5.46}}}, "polarised_upwards": {"outcome": "It stays polar, with 101% of the bulk's polarisation across its middle.", "between_the_outermost_cation_planes_A": 17.62, "barriers_at_the_bottom_and_top_eV": {"HSE06's edges on r²SCAN+rVV10's line-up": {"for_electrons": [1.44, 1.52], "for_holes": [4.34, 4.27]}, "r²SCAN+rVV10": {"for_electrons": [1.02, 1.09], "for_holes": [3.61, 3.53]}, "PBEsol": {"for_electrons": [0.84, 0.94], "for_holes": [3.22, 3.11]}, "LDA": {"for_electrons": [0.8, 0.9], "for_holes": [3.21, 3.11]}, "RPBE": {"for_electrons": [0.89, 0.99], "for_holes": [3.28, 3.18]}, "TASK": {"for_electrons": [1.27, 1.36], "for_holes": [4.08, 4.0]}, "PBEsol_on_a_finer_k-mesh": {"for_electrons": [0.82, 0.94], "for_holes": [3.23, 3.11]}, "r²SCAN+rVV10_with_spin": {"for_electrons": [1.03, 1.09], "for_holes": [3.59, 3.53]}}, "upward_field_in_the_film_MV_per_cm": {"r²SCAN+rVV10": 0.4, "PBEsol": 0.6, "LDA": 0.6, "RPBE": 0.5, "TASK": 0.5}, "r²SCAN+rVV10_in_the_middle": {"upward_polarisation_of_its_structure_at_no_field_uC_per_cm2": 55.0, "upward_displacement_field_uC_per_cm2": 55.2, "strain_across_the_film_percent": 0.0}, "r²SCAN+rVV10_cation_planes_from_the_bottom": {"height_A": [0.0, 2.49, 5.02, 7.55, 10.08, 12.61, 15.15, 17.62], "cations'_offset_above_their_layer's_anions_A": [null, 0.28, 0.29, 0.29, 0.29, 0.29, 0.29, 0.27], "that_offset_in_the_bulk_A": [0.29, 0.29, 0.29, 0.29, 0.29, 0.29, 0.29, 0.29], "states_at_the_Fermi_level_per_eV_and_cation": [0.27, 0.015, 0.0016, 0.00016, 8e-05, 0.0009, 0.0077, 0.11], "cations'_mean_Bader_charge_e": [2.3, 2.66, 2.67, 2.67, 2.67, 2.67, 2.66, 2.42]}, "r²SCAN+rVV10_interfaces": {"bottom": {"outermost_cations_to_the_electrode's_first_plane_A": 2.81, "that_plane's_buckling_A": 0.12, "outermost_non-metals'_heights_beyond_those_cations_A": {"O": [1.45, 1.5, 1.5, 1.5, 1.51, 1.58]}, "contacts_from_the_film_to_the_electrode": [{"pair": "O–Ta", "per_nm2": 22.7, "shortest_and_mean_A": [2.12, 2.19]}, {"pair": "Zr–Ta", "per_nm2": 13.9, "shortest_and_mean_A": [2.92, 3.46]}, {"pair": "Hf–Ta", "per_nm2": 13.9, "shortest_and_mean_A": [2.95, 3.53]}], "Bader_charge_of_the_electrode's_nearer_half_e_per_nm2": 4.99, "outermost_non-metals'_mean_Bader_charges_e": {"O": -1.35}, "search": "PET-MAD relaxed 192 structures, and DFT tried 3. In J/m² over the chosen one they had 0.03, 0.00, 0.03 in r²SCAN+rVV10, roughly, and -0.04, 0.00, 0.06 on PET-MAD."}, "top": {"outermost_cations_to_the_electrode's_first_plane_A": 2.8, "that_plane's_buckling_A": 0.47, "outermost_non-metals'_heights_beyond_those_cations_A": {"O": [0.54, 0.59, 0.61, 0.73, 0.77, 0.93, 0.95, 1.03, 1.74]}, "contacts_from_the_film_to_the_electrode": [{"pair": "O–Ta", "per_nm2": 13.9, "shortest_and_mean_A": [1.95, 2.07]}, {"pair": "Zr–Ta", "per_nm2": 15.1, "shortest_and_mean_A": [2.98, 3.41]}, {"pair": "Hf–Ta", "per_nm2": 11.4, "shortest_and_mean_A": [3.09, 3.43]}], "Bader_charge_of_the_electrode's_nearer_half_e_per_nm2": 4.57, "outermost_non-metals'_mean_Bader_charges_e": {"O": -1.3}, "search": "PET-MAD relaxed 192 structures, and DFT tried 4. In J/m² over the chosen one they had 0.03, 0.04, 0.00, 0.01 in r²SCAN+rVV10, roughly, and -0.04, -0.01, 0.00, 0.01 on PET-MAD."}}, "r²SCAN+rVV10_structure": {"formula": "O99Hf24Zr24Ta40N30", "cell_A": [[5.245, 0.0, 0.0], [0.005, 15.105, 0.0], [1.579, 6.879, 31.331]], "only_these_atoms_are_printed": "those from 0.7 Å inside the outermost cations' planes to 3.7 Å outside", "atoms_x_y_z_A": "Ta 0.75 9.34 -2.87; Ta 3.40 7.83 -2.86; Ta 3.31 10.84 -2.84; Ta 0.76 6.38 -2.84; Ta 3.32 4.88 -2.81; Ta 0.77 0.31 -2.81; Ta 0.76 3.32 -2.80; Ta 0.71 12.38 -2.78; Ta 3.40 1.86 -2.78; Ta 3.37 13.87 -2.75; O 4.23 9.37 -1.58; O 4.30 6.32 -1.51; O 4.18 12.23 -1.50; O 1.52 10.83 -1.50; O 1.50 4.86 -1.50; O 4.22 3.51 -1.45; Zr 2.56 12.50 -0.06; Hf 5.16 14.96 -0.03; Zr 2.53 2.33 -0.03; Zr 2.61 7.41 0.00; Hf 5.15 4.84 0.02; Hf 0.03 9.94 0.10; Hf 0.32 7.42 17.39; Hf 0.03 12.20 17.49; Hf 0.09 2.63 17.67; Zr 2.69 4.60 17.67; Zr 2.52 0.26 17.70; Zr 2.89 9.63 17.78; O 2.10 2.50 18.16; O 4.36 0.92 18.21; O 1.85 11.39 18.23; O 4.59 4.46 18.34; O 1.45 6.02 18.39; O 3.95 7.54 18.55; O 4.57 10.59 18.57; O 1.31 8.64 18.65; O 0.49 13.17 19.35; Ta 1.81 2.63 20.23; Ta 4.35 1.19 20.23; Ta 1.79 11.63 20.23; Ta 4.35 4.13 20.30; Ta 1.70 5.67 20.40; Ta 4.07 7.23 20.47; Ta 4.23 10.25 20.52; Ta 1.77 14.77 20.53; Ta 1.66 8.73 20.57; Ta 4.16 13.27 20.70"}}, "polarised_downwards": {"outcome": "It stays polar, with 117% of the bulk's polarisation across its middle.", "between_the_outermost_cation_planes_A": 17.61, "barriers_at_the_bottom_and_top_eV": {"HSE06's edges on r²SCAN+rVV10's line-up": {"for_electrons": [2.22, 1.13], "for_holes": [3.57, 4.66]}, "r²SCAN+rVV10": {"for_electrons": [1.79, 0.71], "for_holes": [2.84, 3.92]}, "PBEsol": {"for_electrons": [1.54, 0.55], "for_holes": [2.53, 3.51]}, "LDA": {"for_electrons": [1.5, 0.52], "for_holes": [2.51, 3.49]}, "RPBE": {"for_electrons": [1.61, 0.59], "for_holes": [2.56, 3.59]}, "TASK": {"for_electrons": [2.14, 0.95], "for_holes": [3.22, 4.42]}, "PBEsol_on_a_finer_k-mesh": {"for_electrons": [1.54, 0.55], "for_holes": [2.52, 3.51]}}, "upward_field_in_the_film_MV_per_cm": {"r²SCAN+rVV10": -6.2, "PBEsol": -5.6, "LDA": -5.6, "RPBE": -5.8, "TASK": -6.8}, "r²SCAN+rVV10_in_the_middle": {"upward_polarisation_of_its_structure_at_no_field_uC_per_cm2": -64.1, "upward_displacement_field_uC_per_cm2": -67.0, "strain_across_the_film_percent": -0.4}, "r²SCAN+rVV10_cation_planes_from_the_bottom": {"height_A": [0.0, 2.51, 5.01, 7.53, 10.05, 12.57, 15.09, 17.61], "cations'_offset_above_their_layer's_anions_A": [null, -0.34, -0.34, -0.34, -0.33, -0.33, -0.32, -0.37], "that_offset_in_the_bulk_A": [-0.29, -0.29, -0.29, -0.29, -0.29, -0.29, -0.29, -0.29], "states_at_the_Fermi_level_per_eV_and_cation": [0.17, 0.0071, 0.0007, 5.1e-05, 3.7e-05, 0.00038, 0.0061, 0.077], "cations'_mean_Bader_charge_e": [2.14, 2.66, 2.67, 2.67, 2.67, 2.67, 2.66, 2.48]}, "r²SCAN+rVV10_interfaces": {"bottom": {"outermost_cations_to_the_electrode's_first_plane_A": 2.54, "that_plane's_buckling_A": 0.41, "outermost_non-metals'_heights_beyond_those_cations_A": {"O": [0.24, 0.27, 0.52, 0.53, 0.87, 1.01]}, "contacts_from_the_film_to_the_electrode": [{"pair": "O–Ta", "per_nm2": 10.1, "shortest_and_mean_A": [2.0, 2.14]}, {"pair": "Zr–Ta", "per_nm2": 15.1, "shortest_and_mean_A": [2.89, 3.31]}, {"pair": "Hf–Ta", "per_nm2": 15.1, "shortest_and_mean_A": [2.91, 3.35]}], "Bader_charge_of_the_electrode's_nearer_half_e_per_nm2": 1.36, "outermost_non-metals'_mean_Bader_charges_e": {"O": -1.32}, "search": "PET-MAD relaxed 192 structures, and DFT tried 4. In J/m² over the chosen one they had 0.05, 0.47, 0.44, 0.00 in r²SCAN+rVV10, roughly, and -0.09, -0.09, -0.05, 0.00 on PET-MAD."}, "top": {"outermost_cations_to_the_electrode's_first_plane_A": 2.92, "that_plane's_buckling_A": 0.23, "outermost_non-metals'_heights_beyond_those_cations_A": {"O": [1.48, 1.54, 1.57, 1.6, 1.62, 1.67, 1.67, 1.68, 1.7]}, "contacts_from_the_film_to_the_electrode": [{"pair": "O–Ta", "per_nm2": 34.1, "shortest_and_mean_A": [2.11, 2.19]}, {"pair": "Zr–Ta", "per_nm2": 12.6, "shortest_and_mean_A": [3.07, 3.55]}, {"pair": "Hf–Ta", "per_nm2": 11.4, "shortest_and_mean_A": [3.13, 3.45]}], "Bader_charge_of_the_electrode's_nearer_half_e_per_nm2": 8.93, "outermost_non-metals'_mean_Bader_charges_e": {"O": -1.34}, "search": "PET-MAD relaxed 192 structures, and DFT tried 2. In J/m² over the chosen one they had 0.00, 0.10 in r²SCAN+rVV10, roughly, and 0.00, 0.27 on PET-MAD."}}, "r²SCAN+rVV10_structure": {"formula": "O99Hf24Zr24Ta40N30", "cell_A": [[5.245, 0.0, 0.0], [0.005, 15.105, 0.0], [-0.861, -4.566, 31.176]], "only_these_atoms_are_printed": "those from 0.7 Å inside the outermost cations' planes to 3.7 Å outside", "atoms_x_y_z_A": "Ta 1.08 7.33 -2.70; Ta 1.01 1.30 -2.67; Ta 3.69 14.79 -2.65; Ta 3.55 5.79 -2.65; Ta 1.07 10.29 -2.60; Ta 3.55 8.80 -2.53; Ta 1.06 13.31 -2.49; Ta 3.65 11.85 -2.48; Ta 3.42 2.80 -2.34; Ta 0.78 4.25 -2.29; O 0.90 8.79 -1.01; O 3.61 13.62 -0.87; O 1.04 13.70 -0.53; O 3.57 8.52 -0.52; O 3.28 2.91 -0.27; O 0.72 4.16 -0.24; Zr 2.41 0.08 -0.08; Hf 5.08 7.23 -0.06; Zr 2.46 10.10 0.00; Zr 2.64 4.87 0.02; Hf 5.20 2.28 0.05; Hf 4.98 12.31 0.07; O 4.51 13.35 16.91; Zr 2.83 2.40 17.47; Zr 2.76 12.40 17.54; Hf 0.16 9.76 17.58; Hf 0.24 5.07 17.58; Hf 0.22 14.98 17.62; Zr 2.71 7.37 17.84; O 3.97 5.66 19.08; O 3.90 8.93 19.14; O 1.23 1.14 19.17; O 3.97 14.82 19.20; O 1.25 13.33 19.23; O 3.80 11.84 19.28; O 1.19 10.45 19.28; O 1.14 4.07 19.28; O 3.73 2.65 19.30; Ta 2.09 5.68 20.39; Ta 4.81 7.28 20.39; Ta 2.09 8.84 20.47; Ta 4.70 4.20 20.55; Ta 2.11 14.81 20.56; Ta 4.73 13.32 20.57; Ta 4.71 1.20 20.57; Ta 4.71 10.33 20.58; Ta 2.04 2.68 20.60; Ta 2.07 11.84 20.62"}}, "notes_on_the_results": {"doubts": ["With the film polarised upwards, the bottom electrode's plane 1, counted from the film, slid over the next by 1.7 Å, out of its crystal's stacking.", "With the film polarised downwards, the top electrode's plane 1, counted from the film, slid over the next by 1.7 Å, out of its crystal's stacking.", "In the capacitor that it's compared with, the bottom electrode's plane 1, counted from the film, slid over the next by 1.7 Å, out of its crystal's stacking."]}, "run_times": ["r²SCAN+rVV10 relaxation of the film's bulk crystal in VASP (12 atoms): 974 s on 32 vCPUs (AMD EPYC).", "r²SCAN+rVV10, PBEsol, LDA, RPBE, TASK band edges of the film's bulk crystal in VASP (12 atoms): 110 s on 32 vCPUs (AMD EPYC).", "HSE06 band edges of the film's bulk crystal in VASP (12 atoms): 2,856 s on 32 vCPUs (AMD EPYC).", "r²SCAN+rVV10 Berry phases and PBEsol optical permittivity of the film's bulk crystal in VASP (12 atoms): 1,084 s on 32 vCPUs (AMD EPYC).", "r²SCAN+rVV10 relaxation of an electrode's bulk crystal in VASP (8 atoms): 528 s on 16 vCPUs (AMD EPYC).", "r²SCAN+rVV10 relaxation and single points of a molecule in VASP (2 atoms): 313 s on 16 vCPUs (AMD EPYC).", "search for an interface's structure with the learned potential PET-MAD, 4 runs (142 to 145 atoms): 596 to 644 s each on 32 vCPUs (AMD EPYC, Intel Xeon).", "first relaxation of a capacitor with the learned potential PET-MAD, 15 runs (178 to 217 atoms): 17 to 48 s each on 8 vCPUs (AMD EPYC, Intel Xeon).", "r²SCAN+rVV10 relaxation of a capacitor in VASP, with steps from PET-MAD, 17 runs (178 to 217 atoms): 2,349 to 6,986 s each on 32 vCPUs (AMD EPYC, Intel Xeon).", "r²SCAN+rVV10 single point of a capacitor in VASP, with Bader charges by critic2, 3 runs (214 to 217 atoms): 1,119 to 1,392 s each on 32 vCPUs (Intel Xeon).", "PBEsol, LDA, RPBE single points of a capacitor in VASP, 3 runs (214 to 217 atoms): 1,482 to 2,142 s each on 32 vCPUs (AMD EPYC, Intel Xeon).", "PBEsol single point of a capacitor in VASP, 3 runs (214 to 217 atoms): 1,883 to 2,198 s each on 32 vCPUs (AMD EPYC, Intel Xeon).", "r²SCAN+rVV10 single point of a capacitor with spin in VASP, 3 runs (214 to 217 atoms): 3,561 to 5,476 s each on 32 vCPUs (AMD EPYC, Intel Xeon).", "TASK single point of a capacitor in VASP, 3 runs (214 to 217 atoms): 1,037 to 1,673 s each on 32 vCPUs (AMD EPYC, Intel Xeon).", "r²SCAN+rVV10 band edges and Berry phase of a crystal that repeats the film's middle in VASP, 3 runs (12 atoms): 95 to 333 s each on 32 vCPUs (AMD EPYC)."]}